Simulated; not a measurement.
{"formula": "MoSi2", "space_group": "I4/mmm", "property": "the elastic constants, and the bulk, shear and Young's moduli", "method": {"name": "small strains, starting from the crystal as relaxed in PBEsol", "program": "our DFT code", "run_in": "PBEsol", "as_run": ["Our DFT code strained the relaxed crystal, in PBEsol."], "in_general": "The cell is strained slightly along each independent direction, its atoms are relaxed, and the elastic constants are read from the stresses, in the ground state's own method and magnetic order. The moduli are Hill's means for a dense polycrystal at 0 K. They say how a perfect crystal gives at first, and nothing of when it yields or breaks. Our DFT code, VASP or ABINIT gives the forces and stresses, and our own scripts fit the constants to them. Outside our DFT code they also relax the atoms, and they correct VASP's stress for its cutoff."}, "notes": ["Our DFT code strained the relaxed crystal, in PBEsol."], "values": {"bulk_modulus_in_GPa": 221, "shear_modulus_in_GPa": 190, "Young's_modulus_in_GPa": 444}, "structure": {"cell": {"a": 3.19, "c": 7.82}, "sites": [["Mo", "2a", 0, 0, 0], ["Si", "4e", 0, 0, 0.3351]], "relaxed_in": "PBEsol", "starting_structure": "a measured one from the Crystallography Open Database"}, "notes_on_the_results": {"notes": ["Elastic constants in GPa (atoms relaxed under strains of about 2%, x along a and y in the plane of a and b): C₁₁ = 416, C₁₂ = 123, C₁₃ = 96.6, C₃₃ = 525, C₄₄ = 206, C₆₆ = 202.", "A polycrystal, by Hill's mean: bulk modulus 221 GPa, shear modulus 190 GPa, Young's modulus 444 GPa, Poisson's ratio 0.16."]}, "run_times": {"this_calculation": ["Our DFT code, PBEsol relaxation in a fixed cell for the elastic constants, 4 runs (3 atoms, 23×23×23 k-mesh, 3 steps): 8 to 27 s each on 16 vCPUs, summing to 60 s."]}}